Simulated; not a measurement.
{"formula": "AuGaI2Br2", "space_group": "P1", "property": "one free layer's structure and bands, and the energy to peel it off the crystal", "method": {"name": "r²SCAN+rVV10, with HSE06 for the gap that is marked so", "program": "dft", "known_error": "In our tests its exfoliation energies lay within the wide scatter of measurements for three crystals and 35% under the one measurement for a fourth, the gaps of 11 monolayers were on average a fifth narrower than tunnelling spectra give on a substrate (which itself narrows them), and the ionisation energies of three dichalcogenides were within 0.15 eV of the usual values on a substrate, so that with the narrow gaps their affinities came out 0.4 to 0.6 eV too large, while wide-gap BN's ionisation energy was 1.5 eV too small. Those tests were all without HSE06."}, "notes": ["Energies are for each Å² that the layer has in the crystal.", "Here k is in the reciprocal vectors of the layer's cell.", "The layer is polar, so its ionisation energies and affinities are for its lower face and then its upper one, by the heights in its structure.", "The layer's other figures leave out spin–orbit coupling.", "The layer was relaxed with about 14 Å of vacuum between its images, keeping its symmetry, and wasn't tested for distortions or unstable vibrations. Its cell is converged to about 0.3% by its stress, with any steps made between relaxations in fixed cells.", "The space group and the ground state are the bulk crystal's, as are the sizes of the errors in the later notes, though their warnings about the method hold for the layer too.", "The remaining notes are on the crystal's structure and ground state.", "In our tests on compounds of Rh, Ir, Pd, Pt or Au with oxygen or a halogen, the gap in r²SCAN+rVV10 was typically 30 to 50% narrower than HSE06's, which may itself be too wide."], "caution": "Some of these results are doubtful; see the notes after them.", "structure": {"free_layer": {"layer_group_in_its_standard_setting": "p1", "cell": {"a": 5.36, "b": 7.384, "gamma": 109.3}, "columns": ["element", "x", "y", "height_Å"], "atoms": [["Au", 0.992, 0.9702, -0.094], ["Ga", 0.7409, 0.441, 0.017], ["I", 0.5805, 0.7089, -1.037], ["I", 0.3874, 0.1671, 1.326], ["Br", 0.8996, 0.3131, -1.778], ["Br", 0.0226, 0.5666, 1.778]], "relaxed_in": "r²SCAN+rVV10"}, "bulk_crystal": {"cell": {"a": 5.941, "b": 5.818, "c": 7.292, "alpha": 71.2, "beta": 64.74, "gamma": 91.39}, "sites": [["Au", "1a", 0, 0, 0], ["Ga", "1a", 0.4111, 0.7612, 0.5212], ["I", "1a", 0.7662, 0.5672, 0.298], ["I", "1a", 0.9946, 0.4283, 0.753], ["Br", "1a", 0.3013, 0.0677, 0.2964], ["Br", "1a", 0.5229, 0.8879, 0.7484]], "relaxed_in": "r²SCAN+rVV10", "starting_structure": "a calculated one from the Open Quantum Materials Database"}}, "values": {"exfoliation_energy_meV_per_Å2": 10.6, "exfoliation_energy_meV_per_atom": 69, "layer_band_gap_eV": 3.18, "layer_gap_is_direct": null, "layer_least_direct_gap_eV": 3.22, "layer_least_direct_gap_at": "k = (0.5, 0)", "layer_band_gap_hse06_eV": 3.95, "layer_band_gap_with_spin_orbit_eV": 3.05, "layer_ionisation_energy_eV": [6.59, 6.63], "layer_electron_affinity_eV": [3.41, 3.45], "layer_step_in_vacuum_level_eV": 0.04, "layer_magnetic_order": "none", "layer_thickness_between_outermost_nuclei_Å": 3.56, "layer_strain_when_freed_percent": {"least": -8.0, "greatest": 3.7}, "layer_spacing_in_the_crystal_Å": 5.41, "shortest_contact_between_layers_Å": 3.44}, "ground_state": {"method": "r²SCAN+rVV10", "program": "dft", "energy_above_hull_meV_per_atom": 63, "magnetic_order": "none"}, "notes_on_the_results": {"notes": ["The layer's gap comes out indirect, with its valence top at k = (0.5, 0) and its conduction bottom at a point near k = (0.33, 0.25), but by under 0.1 eV, too little for the method to settle.", "In HSE06, by the DFT code, at the same positions and without spin–orbit coupling or a dipole correction, the layer's gap is 3.95 eV, direct or nearly so. The crystal's gap in HSE06 is 3.31 eV.", "In the DFT code's r²SCAN+rVV10, with no dipole correction, the layer's gap is 3.05 eV with spin–orbit coupling and 3.18 eV without.", "The shortest contact between the crystal's layers is Au–Br, which may be partly a chemical bond, unlike those in the van der Waals crystals of our tests.", "The remaining notes are on the crystal's structure and ground state.", "The crystal's relaxation moved far from the starting structure."]}, "run_times": {"this_property": ["r²SCAN+rVV10 single point, 14 runs (6 atoms): from 18 s to 35 s (both of those: 80 k-points) on 4 vCPUs (Intel Xeon), summing to 6.2 min.", "r²SCAN+rVV10 relaxation in a fixed cell, 9 runs (6 atoms, 16 k-points, cell with vacuum): from 7 s (7 steps) to 25 s (6 steps) on 16 vCPUs, summing to 2.5 min.", "r²SCAN+rVV10 single point with band energies, 6 runs (6 atoms, 15 k-points, cell with vacuum): from 14 s (bands at 34 k-points) to 30 s (bands at 68 k-points) on 16 vCPUs (Intel Xeon), summing to 2.2 min.", "HSE06 single point with band energies (6 atoms, 12 k-points, bands at 7 k-points, cell with vacuum): 26 s on 32 vCPUs (Intel Xeon).", "HSE06 single point with band energies (6 atoms, 48 k-points, bands at 3 k-points): 19 s on 16 vCPUs (Intel Xeon).", "r²SCAN+rVV10+SOC single point with band energies, 2 runs (6 atoms, 12 k-points, cell with vacuum): 24 s (with a search for the band edges over many further k-points) and 34 s (bands at 13 k-points) on 16 vCPUs (Intel Xeon).", "Together these used 2.2 vCPU-hours."]}}